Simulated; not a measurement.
{"formula": "YNi2", "space_group": "Fd-3m", "property": "shifts of the vibrations at Γ with pressure", "method": {"name": "harmonic modes at Γ, from force constants by perturbation theory in r²SCAN, in cells with 2% less and more volume, with the shape and atoms relaxed", "program": "The DFT code, with our own scripts for the modes and their slopes", "known_error": "In our only test on a metal, Sb, the slope was nearly twice the measured one, while in 14 insulators without moments, half of 62 measured slopes, all under 10 cm⁻¹ per GPa, were met within 0.4."}, "notes": ["A Grüneisen parameter is −d ln ν/d ln V, and a slope is that times the frequency over the bulk modulus, both at zero pressure and 0 K.", "In our tests, two codes' Grüneisen parameters differed by up to 0.15 for lines above 170 cm⁻¹, and mostly by up to 0.4 for those from 90 to 150, and none under 90 was compared. For a line near 90 cm⁻¹ that pressure softens fast, they were −5.9 and −4.4.", "In our tests on 20 non-magnetic metals in r²SCAN, 1.5 times the k-points along each axis changed the highest line's Grüneisen parameter by 3% or less in 18, and by 10 and 14% in the other two.", "The k-points can move a metal's low modes far: in our tests a denser mesh raised one by half in one metal, and made a large imaginary one real in another."], "caution": "Some of these results are doubtful; see the notes after them.", "values": {"highest_mode_slope_cm-1_per_GPa": 5.5, "highest_mode_gruneisen_parameter": 2.8, "least_gruneisen_parameter_of_modes_from_50_cm-1": 0.8, "modes": [{"frequency_cm-1": 129, "symmetry": "T1u", "allowed_in": "infrared", "gruneisen_parameter": 1.9, "slope_cm-1_per_GPa": 1.9, "kinetic_energy_and_motion": "Y 51%, Ni 49%"}, {"frequency_cm-1": 145, "symmetry": "T2u", "allowed_in": "neither Raman nor infrared", "gruneisen_parameter": 0.8, "slope_cm-1_per_GPa": 0.9, "kinetic_energy_and_motion": "Ni 100%"}, {"frequency_cm-1": 184, "symmetry": "Eu", "allowed_in": "neither Raman nor infrared", "gruneisen_parameter": 2.04, "slope_cm-1_per_GPa": 2.9, "kinetic_energy_and_motion": "Ni 100%"}, {"frequency_cm-1": 185, "symmetry": "T2g", "allowed_in": "Raman", "gruneisen_parameter": 1.07, "slope_cm-1_per_GPa": 1.5, "kinetic_energy_and_motion": "Y 100%"}, {"frequency_cm-1": 215, "symmetry": "T1u", "allowed_in": "infrared", "gruneisen_parameter": 2.4, "slope_cm-1_per_GPa": 4.0, "kinetic_energy_and_motion": "Ni 94%"}, {"frequency_cm-1": 251, "symmetry": "A2u", "allowed_in": "neither Raman nor infrared", "gruneisen_parameter": 2.8, "slope_cm-1_per_GPa": 5.5, "kinetic_energy_and_motion": "Ni 100%"}], "bulk_modulus_GPa": 129}, "structure": {"origin_choice": 2, "cell": {"a": 7.122}, "sites": [["Y", "8a", 0.125, 0.125, 0.125], ["Ni", "16d", 0.5, 0.5, 0.5]], "relaxed_in": "r²SCAN", "starting_structure": "a calculated one from the Materials Project"}, "ground_state": {"method": "r²SCAN", "program": "dft", "energy_above_hull_meV_per_atom": 5, "magnetic_order": "none"}, "notes_on_the_results": {"notes": ["If it's really a metal, free electrons largely hide the infrared lines.", "A separate calculation of its harmonic spectrum, by frozen waves, found no imaginary mode at its own wavevectors."]}, "run_times": {"this_property": ["r²SCAN relaxation in a fixed cell, 3 runs (6 atoms, 1,024 k-points, 1 step): 8 to 9 s each on 4 vCPUs (AMD EPYC), summing to 26 s.", "r²SCAN DFPT Γ-point phonons with their ground state, 3 runs (6 atoms, 1,024 k-points): 2.4 to 2.6 min each on 16 vCPUs (AMD EPYC), summing to 7.5 min.", "Together these used 2.0 vCPU-hours."]}}